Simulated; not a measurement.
{"reaction": "TaCl4(dmp) → TaCl4 + dmp", "what": "Loss of dmp from tetrachloro(3-dimethylaminopropyl)tantalum as a radical, in the gas", "ligands": {"dmp": "3-dimethylaminopropyl"}, "about": "Each species is calculated as one uncharged molecule in vacuum, in its lowest form found, whatever its form in a real solid, liquid or vapour. Molecules are chosen to fill series, and some have never been made.", "series": ["Loss of X from TaCl4X as a radical, in the gas"], "method": {"program": "The DFT code, in Gaussian basis sets, with all electrons and scalar relativity (X2C).", "structures": "Shapes, conformers and spins were searched with the learned potential OrbMol-v2. The lowest few of each spin were then relaxed in PBE0-D3(BJ), which also gave the harmonic vibrations. That used x2c-TZVPPall on C and H, and the energies' basis on other atoms.", "energies": "Single points on those structures, each with a search for lower electronic states, in x2c-TZVPPall (quadruple zeta from K on) with added diffuse functions, and with no counterpoise correction. Open shells are unrestricted, and so is a singlet where that lowers it. Each species has the spin that is lowest in ωB97M-V, which is the main method. ωB97M(2) is a double hybrid. Its second-order term can fail badly for a partly filled d shell, above all in the first row.", "CCSD(T)": "On restricted Hartree–Fock orbitals, in x2c-TZVPPall, plus MP2's change on going to x2c-QZVPPall with added diffuse functions. Hf to Hg instead have cc-pwCVTZ-PP and cc-pwCVQZ-PP, with core potentials. The valence is correlated, with any shells just under it, and the rest is frozen. It isn't extrapolated to a complete basis.", "thermal_terms": "An ideal gas at 1 bar, of rigid rotors with PBE0-D3(BJ)'s unscaled harmonic vibrations. The entropy of modes under about 100 cm⁻¹ is damped by Grimme's formula. Only one conformer counts, so entropies and free energies of floppy molecules are rough. All the methods share these terms, and the spin–orbit shift.", "charges_and_bond_orders": "Intrinsic charges and spin populations come from the DFT code's own form of intrinsic atomic orbitals, and bond orders are Wiberg–Mayer indices in similar orbitals.", "spin_orbit_coupling": "Its shift is that of self-consistent two-component PBE0, in a triple-zeta basis with spin–orbit core potentials on heavy atoms. A light degenerate radical has its first-order lowering instead, and a free F, Cl or Br atom has its hydride's shift plus that lowering (an atom's from the DFT code's built-in PBE atom)."}, "check_against_measurements": "This reaction counts as unchecked, as the check had too few cases like it. On 30 measured transition metals' bond enthalpies (nearly all to F, Cl or methyl, and none of them to Zr or Hf), ωB97M-V is off by a mean of 18 kJ/mol (4.8%), and passes the marks that were set beforehand.", "check_of_the_search": "Of 139 random reactions that were searched again, with 2.5 times the effort and other random starts, 0 of 263 species and 2 of 32 saddles came out over 4 kJ/mol lower. The largest fall in a barrier was 41 kJ/mol (13%). The reaction enthalpies moved by a mean of 0.1 kJ/mol (0.04%). That leaves out 1 whose repeat hadn't ended.", "products_less_reactants": {"enthalpy_at_298_K_kJ_per_mol": {"ωB97M-V": 303.3, "PBE0-D3(BJ)": 293.8, "r²SCAN-D4": 283.5, "ωB97M(2)": 325.4, "CCSD(T)": 319.1}, "agreement": "The 5 values agree on its sign. They span 42 kJ/mol, or 14% of ωB97M-V's.", "its_parts_kJ_per_mol": {"ωB97M-V electronic energy": 321.7, "spin–orbit shift": -2.7, "PBE0-D3(BJ) zero-point energy": -20.7, "heating to 298 K": 5.0}, "PBE0-D3(BJ)_entropy_at_298_K_J_per_mol_K": 238, "ωB97M-V_Gibbs_energy_at_1_bar_kJ_per_mol": {"298 K": 232, "500 K": 185, "700 K": 138}, "D3(BJ)_dispersion's_part_of_PBE0's_value_kJ_per_mol": 39.6}, "the_broken_bond_in_PBE0-D3(BJ)": {"ligand": "dmp", "binds": "by 2 of its 2 possible donor atoms", "distances_Å": {"Ta–C": 2.183, "Ta–N": 2.468}, "sum_of_those_bonds'_orders": 1.15, "ligand's_intrinsic_charge_e": -0.07, "ligand's_Bader_charge_e": -0.28, "electronic_energy_to_part_the_unrelaxed_fragments_kJ_per_mol": 451, "their_relaxation_afterwards_kJ_per_mol": {"the rest": -89, "the ligand": -49}}, "ceilings_on_the_rate": {"method": "A rough ceiling, as no path was searched: the equilibrium constant, times the rate at which the two products would rejoin if every collision of hard spheres 5 Å across did so, and at most kT/h. A barrier to rejoining, a change of spin or the need to line up makes the real rate lower, perhaps by powers of ten. It's the forward rate alone, in the high-pressure limit, so a small molecule at a reactor's pressure can be far slower, and a surface far faster. The rates aren't checked against measurements, and an error of 10 kJ/mol changes one 8-fold at 300 °C. The methods share their entropies, whose error can be tenfold too, and isn't in the spread.", "200 °C": {"log10_of_the_rate_per_s": {"ωB97M-V": -11.4, "PBE0-D3(BJ)": -10.4, "r²SCAN-D4": -9.2, "ωB97M(2)": -13.9, "CCSD(T)": -13.2}, "spread_across_methods_in_powers_of_ten": 4.6, "in_ωB97M-V": {"set_by": "the products' parting", "ΔH_kJ_per_mol": 303, "log10_of_the_prefactor_of_exp(−ΔH/RT)_per_s": 22.0}}, "300 °C": {"log10_of_the_rate_per_s": {"ωB97M-V": -5.7, "PBE0-D3(BJ)": -4.8, "r²SCAN-D4": -3.9, "ωB97M(2)": -7.7, "CCSD(T)": -7.1}, "spread_across_methods_in_powers_of_ten": 3.8, "in_ωB97M-V": {"set_by": "the products' parting", "ΔH_kJ_per_mol": 302, "log10_of_the_prefactor_of_exp(−ΔH/RT)_per_s": 21.8}}, "400 °C": {"log10_of_the_rate_per_s": {"ωB97M-V": -1.6, "PBE0-D3(BJ)": -0.9, "r²SCAN-D4": -0.1, "ωB97M(2)": -3.4, "CCSD(T)": -2.9}, "spread_across_methods_in_powers_of_ten": 3.3, "in_ωB97M-V": {"set_by": "the products' parting", "ΔH_kJ_per_mol": 301, "log10_of_the_prefactor_of_exp(−ΔH/RT)_per_s": 21.7}}}, "species": [{"species": "TaCl4(dmp)", "name": "tetrachloro(3-dimethylaminopropyl)tantalum", "formula": "C5H12Cl4NTa", "spin": "singlet", "starts_relaxed": {"by the learned potential": 24, "by DFT, until clearly higher": 1}, "in_PBE0-D3(BJ)": {"bonds_to_the_centre": [{"ligand": "Cl", "count": 2, "distances_Å": {"Ta–Cl": 2.332}, "bond_order": 0.9, "relaxed_force_constant_N_per_m": 198, "ligand's_intrinsic_charge_e": -0.34}, {"ligand": "Cl", "count": 1, "distances_Å": {"Ta–Cl": 2.346}, "bond_order": 0.88, "relaxed_force_constant_N_per_m": 195, "ligand's_intrinsic_charge_e": -0.35}, {"ligand": "Cl", "count": 1, "distances_Å": {"Ta–Cl": 2.276}, "bond_order": 1.04, "relaxed_force_constant_N_per_m": 257, "ligand's_intrinsic_charge_e": -0.26}, {"ligand": "dmp", "count": 1, "binds": "by 2 of its 2 possible donor atoms", "distances_Å": {"Ta–C": 2.183, "Ta–N": 2.468}, "sum_of_those_bonds'_orders": 1.15, "ligand's_intrinsic_charge_e": -0.07}], "angles_degrees": {"C–Ta–Cl": [85, 89, 99, 153], "C–Ta–N": [74], "Cl–Ta–Cl": [90, 92, 93, 108, 173], "Cl–Ta–N": [80, 84, 90, 172]}, "centre's_charge_e": {"intrinsic": 1.38, "Bader": 2.58}, "dipole_moment_D": 4.93, "highest_filled_level_eV": -7.62, "orbital_gap_eV": 4.82, "zero_point_energy_kJ_per_mol": 459.9, "entropy_at_298_K_J_per_mol_K": 514, "strongest_harmonic_infrared_bands_[cm⁻¹,km/mol]": [[346, 139], [358, 56], [389, 94], [3042, 121], [3054, 38]], "atoms_Å": "Ta 0.000 0.000 0.000; Cl 1.933 1.035 0.793; Cl -1.937 -1.184 -0.537; Cl -1.216 2.005 -0.040; Cl 0.914 -0.308 -2.061; C 0.648 -1.868 0.925; C 0.005 -2.212 2.250; C -0.023 -0.956 3.083; N -0.729 0.123 2.355; C -0.432 1.397 3.030; C -2.185 -0.085 2.471; H 0.464 -2.636 0.168; H 1.733 -1.775 1.038; H -1.006 -2.596 2.096; H 0.552 -2.991 2.789; H -0.496 -1.097 4.062; H 0.999 -0.611 3.251; H -0.726 1.326 4.083; H -0.987 2.202 2.557; H 0.631 1.612 2.965; H -2.706 0.671 1.889; H -2.479 0.000 3.522; H -2.463 -1.064 2.096"}}, {"species": "TaCl4", "name": "tantalum tetrachloride", "formula": "Cl4Ta", "spin": "doublet", "⟨S²⟩_in_ωB97M-V": 0.752, "starts_relaxed": {"by the learned potential": 16, "by DFT, until clearly higher": 5}, "in_PBE0-D3(BJ)": {"bonds_to_the_centre": [{"ligand": "Cl", "count": 4, "distances_Å": {"Ta–Cl": 2.266}, "bond_order": 1.06, "relaxed_force_constant_N_per_m": 278, "ligand's_intrinsic_charge_e": -0.29}], "angles_degrees": {"Cl–Ta–Cl": [103, 124]}, "centre's_charge_e": {"intrinsic": 1.15, "Bader": 2.23}, "centre's_intrinsic_spin_population": 0.91, "dipole_moment_D": 0.0, "highest_filled_level_eV": -5.84, "orbital_gap_eV": 2.72, "zero_point_energy_kJ_per_mol": 12.6, "entropy_at_298_K_J_per_mol_K": 382, "strongest_harmonic_infrared_bands_[cm⁻¹,km/mol]": [[107, 7], [392, 58], [406, 204]], "atoms_Å": "Ta 0.000 0.000 0.000; Cl 0.661 -1.938 -0.971; Cl 1.082 1.975 -0.246; Cl 0.254 -0.437 2.209; Cl -1.998 0.399 -0.992"}}, {"species": "dmp", "name": "3-dimethylaminopropyl radical", "formula": "C5H12N", "smiles": "[CH2]CCN(C)C", "spin": "doublet", "⟨S²⟩_in_ωB97M-V": 0.753}], "run_times": ["search over shapes, conformers and spins, with the learned potential OrbMol-v2, 3 runs (5 to 23 atoms): 28 to 97 s each on 4 vCPUs (AMD EPYC).", "PBE0-D3(BJ) relaxations and vibrations, in the DFT code (23 atoms): 380 s on 16 vCPUs (AMD EPYC).", "single points in four functionals, with PBE0's charges and bond orders, in the DFT code (23 atoms): 186 s on 16 vCPUs (AMD EPYC).", "PBE0-D3(BJ) relaxations and vibrations, in the DFT code (5 atoms): 1,761 s on 4 vCPUs (AMD EPYC).", "single points in four functionals, with PBE0's charges and bond orders, in the DFT code (5 atoms): 140 s on 4 vCPUs (AMD EPYC).", "PBE0-D3(BJ) relaxations and vibrations, in the DFT code (18 atoms): 72 s on 8 vCPUs (AMD EPYC).", "single points in four functionals, with PBE0's charges and bond orders, in the DFT code (18 atoms): 45 s on 8 vCPUs (AMD EPYC).", "PBE0 single points without and with spin–orbit coupling, in the DFT code (23 atoms): 57 s on 8 vCPUs (Intel Xeon).", "CCSD(T) in a triple-zeta basis, and MP2 in a quadruple-zeta one, in the DFT code (23 atoms): 46 s on one H200.", "PBE0 single points without and with spin–orbit coupling, in the DFT code, 2 runs (5 to 18 atoms): 47 to 68 s each on 4 vCPUs (AMD EPYC).", "CCSD(T) in a triple-zeta basis, and MP2 in a quadruple-zeta one, in the DFT code, 2 runs (5 to 18 atoms): 214 to 506 s each on 16 vCPUs (AMD EPYC).", "PBE0-D3(BJ) single points of the two unrelaxed fragments, in the DFT code (5 atoms): 24 s on 8 vCPUs (AMD EPYC)."]}